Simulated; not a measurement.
{"formula": "C14H13N3", "space_group": "P-1", "property": "orbital make-up of the electronic states", "method": {"name": "r²SCAN+rVV10, with Löwdin's projections of the states", "program": "our DFT code", "known_error": "In our tests on 61 crystals, our DFT code and VASP agreed within 0.05 eV on a centre and 1 point on a share nine times in ten, but another choice of orbitals often changes a share by 10 to 60% of itself, and typically moves a centre by 0.1 eV, or by 0.3 for an early metal's d and 0.7 for a metal's p."}, "notes": ["Our DFT code projects the states on free atoms' orbitals, made orthogonal by Löwdin's method, and our own script averages over energy, so counts and shares are approximate.", "A shell's centre is the mean energy of the middle 80% of its filled states, over all its element's atoms, and its marks are the means around their 10% and 90% points. Its count includes its share of the bonds, so a formally empty shell has one too.", "What a shell has below the lowest energy that is counted, as in the 2s bands of N, O and F, is left out, so its count can be short.", "Energies are from the valence-band top, and states are counted down to −12 eV. A shell may have gaps between its marks, so its centre is a mean and needn't be a level. Weight in a distant band can pull a mark far out, and the centre too.", "The shares of the highest filled and the lowest empty state are means over any states that are degenerate with them. Those within 0.3 eV can differ, since a flatter band nearby can outweigh that state.", "The rest of the states lies in shells that aren't named, such as most elements' outer s, or in no orbital, as between the atoms.", "The remaining notes are on the crystal's structure and ground state.", "In a crystal of molecules, the gap in r²SCAN+rVV10 was typically 35 to 45% narrower than by G₀W₀ in our tests."], "structure": {"cell": {"a": 7.765, "b": 7.9, "c": 9.149, "alpha": 89.04, "beta": 86.31, "gamma": 87.61}, "sites": [["C", "2i", 0.0037, 0.1548, 0.3195], ["C", "2i", 0.0029, 0.9199, 0.8286], ["C", "2i", 0.1269, 0.7806, 0.4362], ["C", "2i", 0.1399, 0.8473, 0.5791], ["C", "2i", 0.1513, 0.227, 0.3638], ["C", "2i", 0.1522, 0.2939, 0.5036], ["C", "2i", 0.1922, 0.5968, 0.1398], ["C", "2i", 0.2284, 0.5418, -0.0031], ["C", "2i", 0.2852, 0.7283, 0.1928], ["C", "2i", 0.2949, 0.915, 0.6184], ["C", "2i", 0.3082, 0.3752, 0.5527], ["C", "2i", 0.3545, 0.6155, 0.9051], ["C", "2i", 0.4135, 0.8016, 0.1003], ["C", "2i", 0.4469, 0.7454, 0.9585], ["H", "2i", 0.1198, 0.0921, 0.108], ["H", "2i", -0.0306, 0.9455, 0.1812], ["H", "2i", 0.0933, 0.539, 0.2095], ["H", "2i", 0.1056, 0.8577, 0.8888], ["H", "2i", 0.1564, 0.4387, 0.9576], ["H", "2i", 0.2658, 0.2317, 0.2902], ["H", "2i", 0.2778, 0.5095, 0.5727], ["H", "2i", 0.3457, 0.3177, 0.656], ["H", "2i", 0.359, 0.8683, 0.3613], ["H", "2i", 0.3828, 0.5706, 0.7947], ["H", "2i", 0.4164, 0.3631, 0.4712], ["H", "2i", 0.4539, 0.1955, 0.111], ["H", "2i", 0.4872, 0.9019, 0.1414], ["N", "2i", 0.0167, 0.2894, 0.6013], ["N", "2i", 0.2642, 0.7908, 0.3358], ["N", "2i", 0.4248, 0.968, 0.6487]], "relaxed_in": "r²SCAN+rVV10", "starting_structure": "a measured one from the Crystallography Open Database"}, "values": {"filled_shells": {"C 2p": {"electrons_per_atom": 2.8, "centre_eV": -5.22, "lower_mark_eV": -9.5, "upper_mark_eV": -1.5}, "H 1s": {"electrons_per_atom": 0.7, "centre_eV": -5.87, "lower_mark_eV": -9.9, "upper_mark_eV": -3.5}, "N 2p": {"electrons_per_atom": 3.6, "centre_eV": -4.65, "lower_mark_eV": -9.8, "upper_mark_eV": -1.1}}, "shares_within_0.3_eV_of_the_valence_band_top_percent": {"C 2p": 65, "N 2p": 33, "the rest": 1}, "shares_within_0.3_eV_of_the_conduction_band_bottom_percent": {"C 2p": 69, "N 2p": 21, "H 1s": 7, "the rest": 4}, "shares_of_the_highest_filled_state_percent": {"C 2p": 63, "N 2p": 36, "the rest": 1}, "shares_of_the_lowest_empty_state_percent": {"C 2p": 67, "N 2p": 23, "H 1s": 6, "the rest": 4}}, "ground_state": {"method": "r²SCAN+rVV10", "program": "our DFT code", "energy_above_hull_meV_per_atom": 175, "magnetic_order": "none"}, "notes_on_the_results": {"notes": ["The remaining notes are on the crystal's structure and ground state.", "Its volume ends 7% smaller than in the measured structure from which it began. The calculation leaves out thermal and zero-point expansion."]}, "run_times": {"this_property": ["Our DFT code, r²SCAN+rVV10 single point with density of states (60 atoms, 48 k-points, 294-point k-mesh for the density of states): 95 s on 16 vCPUs (AMD EPYC)."]}}